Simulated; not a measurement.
{"formula": "V2MoCr", "space_group": "F-43m", "property": "relaxed structure and formation energy", "method": {"name": "r²SCAN", "program": "dft", "known_error": "On alloys and other crystals with few anions or none in our tests, it missed measured formation enthalpies by 0.05 eV per atom and volumes by 1.5% on average. Its competing phases and elements may have used any of our builds. Put on one zero, their energies agreed within 0.13 meV per atom in nine of ten, but about one magnetic run in fifty ended in another state."}, "notes": ["A learned potential took the relaxation's first steps, and DFT finished it. No distortion of lower symmetry was looked for, except any that an order of spins or orbitals brings, so the crystal may be unstable against one.", "The hull is built from a list of measured and predicted phases of these elements, in the same method. Most of those were relaxed by a learned potential and then loosely by DFT, which in a few left the potential's cell as it was.", "In our tests the cohesive energies of 22 transition metals missed by 0.4 eV per atom on average, and a compound carries its elements' errors in proportion.", "The states at the Fermi level are averaged over about 0.1 eV.", "A label such as V1 counts that element's sites, in the structure's order.", "The formation energy is relative to bcc V, bcc Mo and antiferromagnetic bcc Cr.", "r²SCAN puts the magnetic metals Cr, Fe and Co too low in energy beside many of their compounds, so one that has been made can seem unstable, most of all where that element is among its competing phases. In our tests, the formation energies of CoSb, Co₂P, Zr₂Co, HfCo₂, FeGe, FeSi and Cr₃Si lay about 0.1 to 0.2 eV per atom above measured ones, but those of Pt's alloys with Cr or Fe (CrPt₃, FePt, FePt₃ and Fe₃Pt) lay about as far below."], "values": {"formation_energy_eV_per_atom": 0.003, "energy_above_hull_meV_per_atom": 81, "cohesive_energy_eV_per_atom": 4.61, "band_gap_eV": 0.0, "states_at_fermi_level_per_eV_per_atom": 0.89, "unenhanced_sommerfeld_coefficient_mJ_per_K2_per_mol_of_atoms": 2.09, "density_g_per_cm3": 7.82, "volume_Å3_per_atom": 13.27, "magnetic_order": "none", "dimensions_of_bonding": 3, "is_polar": false, "nearest_neighbours_Å": {"V–Cr": 2.58, "V–Mo": 2.58}, "neighbours": {"V1": "4 Cr at 2.58 Å, 4 V at 2.58 Å and 6 Mo at 2.98 Å", "V2": "4 Mo at 2.58 Å, 4 V at 2.58 Å and 6 Cr at 2.98 Å", "Mo": "10 V (4 at 2.58 and 6 at 2.98 Å) and 4 Cr at 2.58 Å", "Cr": "10 V (4 at 2.58 and 6 at 2.98 Å) and 4 Mo at 2.58 Å"}, "lowest_mixture_of_other_formulas": [{"formula": "V3Mo2", "space_group": "R-3m", "share_of_atoms": 0.6, "formation_energy_eV_per_atom": -0.121, "structure_is_by_analogy": true}, {"formula": "Cr", "share_of_atoms": 0.25}, {"formula": "V14Mo", "space_group": "P-1", "share_of_atoms": 0.15, "formation_energy_eV_per_atom": -0.04, "structure_is_from": "our own calculations"}], "energy_above_that_mixture_meV_per_atom": 81}, "structure": {"cell": {"a": 5.965}, "sites": [["V", "4a", 0, 0, 0], ["V", "4c", 0.25, 0.25, 0.25], ["Mo", "4b", 0.5, 0.5, 0.5], ["Cr", "4d", 0.75, 0.75, 0.75]], "relaxed_in": "r²SCAN", "before_relaxation": {"source": "a calculated one from the Open Quantum Materials Database", "space_group": "F-43m", "cell": {"a": 5.973}, "sites": [["V", "4a", 0, 0, 0], ["V", "4c", 0.25, 0.25, 0.25], ["Mo", "4b", 0.5, 0.5, 0.5], ["Cr", "4d", 0.75, 0.75, 0.75]]}}, "notes_on_the_results": {"notes": ["Another structure of this formula, one built by analogy with a form of V₂WMo, in space group Fm-3m, lies 20 meV per atom below the crystal. That structure has a formation energy of −0.017 eV per atom and 13.5 Å³ per atom, and is listed with 4 atoms in its primitive cell. On its own mesh of k-points, that structure's gap is zero in r²SCAN.", "No lower state came from starting with parallel or opposed spins."]}, "run_times": {"relaxation_and_ground_state": ["The learned potential PET-OMat, first guess at the structure, which DFT may not use (4 atoms): 9 s on 4 vCPUs (AMD EPYC).", "r²SCAN single point, 24 runs: from 3 s (4 atoms, 9×9×9 k-mesh, light settings) to 59 s (8 atoms, 432 k-points, spin-polarised, light settings) on 4 vCPUs, summing to 8.7 min.", "r²SCAN relaxation, 2 runs (4 atoms, 4 steps): 11 s (9×9×9 k-mesh) and 26 s (16×16×16 k-mesh) on 4 vCPUs (Intel Xeon).", "r²SCAN relaxation, 6 runs (8 atoms, spin-polarised): from 12 s to 44 s (both of those: 338 k-points, 10 steps) on 16 vCPUs, summing to 3.1 min.", "r²SCAN single point (4 atoms, 8×8×8 k-mesh, spin-polarised, light settings): 30 s on 4 vCPUs (Intel Xeon).", "r²SCAN single point with band energies (4 atoms, 1,024 k-points, bands at 145 k-points): 6 s on 4 vCPUs (AMD EPYC).", "Together these used 91 vCPU-minutes."]}}